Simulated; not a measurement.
{"formula": "Ag2BiF6", "space_group": "Pmn2_1", "property": "orbital make-up of the electronic states", "method": {"name": "r²SCAN, with Löwdin's projections of the states", "program": "our DFT code", "known_error": "In our tests on 61 crystals, our DFT code and VASP agreed within 0.05 eV on a centre and 1 point on a share nine times in ten, but another choice of orbitals often changes a share by 10 to 60% of itself, and typically moves a centre by 0.1 eV, or by 0.3 for an early metal's d and 0.7 for a metal's p."}, "notes": ["Our DFT code projects the states on free atoms' orbitals, made orthogonal by Löwdin's method, and our own script averages over energy, so counts and shares are approximate.", "A shell's centre is the mean energy of the middle 80% of its filled states, over all its element's atoms, and its marks are the means around their 10% and 90% points. Its count includes its share of the bonds, so a formally empty shell has one too.", "What a shell has below the lowest energy that is counted, as in the 2s bands of N, O and F, is left out, so its count can be short.", "Energies are from the Fermi level, and states are counted down to −12 eV, or −17 for Bi 6s. A shell may have gaps between its marks, so its centre is a mean and needn't be a level. Weight in a distant band can pull a mark far out, and the centre too.", "Densities of states are of both spins, and are converged to about 5%, except beside narrow peaks and in dips. Those at the Fermi level are averaged over about 0.1 eV, so beside a steep edge they take in its tail.", "The rest of the states lies in shells that aren't named, such as most elements' outer s, or in no orbital, as between the atoms. Most metals' empty p shells aren't projected on, so their neighbours' counts and shares take in part of that weight.", "These states are calculated without spin–orbit coupling, which would split Bi 6p.", "The remaining notes are on the crystal's structure and ground state.", "Without a U, r²SCAN can turn an insulating oxide or halide with moments into a metal.", "r²SCAN can give a metal moments that are too large, or that the real one lacks, and can choose the wrong order."], "values": {"filled_shells": {"Ag 4d": {"electrons_per_atom": 9.6, "centre_eV": -2.0, "lower_mark_eV": -4.5, "upper_mark_eV": -0.9}, "Bi 6s": {"electrons_per_atom": 1.9, "centre_eV": -8.29, "lower_mark_eV": -10.3, "upper_mark_eV": -1.5}, "Bi 6p": {"electrons_per_atom": 0.9, "centre_eV": -5.24, "lower_mark_eV": -5.9, "upper_mark_eV": -2.7}, "F 2p": {"electrons_per_atom": 5.7, "centre_eV": -4.04, "lower_mark_eV": -5.6, "upper_mark_eV": -2.0}}, "states_at_the_fermi_level_per_eV_per_atom": 0.24, "mean_states_per_eV_per_atom_in_ranges_from_the_fermi_level": {"−1.5 to 0 eV": 0.58, "−0.3 to 0 eV": 0.31, "0 to 0.3 eV": 0.34, "0 to 1.5 eV": 0.074}, "shares_at_the_fermi_level_percent": {"Ag 4d": 65, "F 2p": 31, "Bi 6s": 2, "Bi 6p": 1, "the rest": 2}, "states_at_the_fermi_level_per_eV_per_atom_of_its_element": {"Ag 4d": 0.69, "Bi 6s": 0.043, "Bi 6p": 0.018, "F 2p": 0.11}}, "structure": {"cell": {"a": 11.556, "b": 5.563, "c": 4.252}, "sites": [["Ag", "4b", 0.1709, 0.2333, 0], ["Bi", "2a", 0, 0.721, 0.4433], ["F", "2a", 0, 0.397, 0.1005], ["F", "2a", 0, 0.8909, 0.9265], ["F", "4b", 0.1525, 0.4958, 0.5962], ["F", "4b", 0.167, 0.9709, 0.3962]], "relaxed_in": "r²SCAN", "starting_structure": "a calculated one from the Alexandria database"}, "ground_state": {"method": "r²SCAN", "program": "our DFT code", "energy_above_hull_meV_per_atom": 31, "magnetic_order": "ferromagnetic"}, "notes_on_the_results": {"notes": ["Within 1.5 eV of the Fermi level the density of states, per eV and atom and averaged over about 0.1 eV, is highest (1.24) at the lower end of that range. Within 1.5 eV of the Fermi level it is lowest (0.000) at the upper end of that range.", "The remaining notes are on the crystal's structure and ground state.", "The crystal's relaxation began in space group P4_2/mnm with 18 atoms in the primitive cell, and didn't keep that symmetry."]}, "run_times": {"this_property": ["Our DFT code, r²SCAN single point with density of states (36 atoms, 96 k-points, 576-point k-mesh for the density of states, spin-polarised): 13 min on 16 vCPUs (AMD EPYC)."]}}